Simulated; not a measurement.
{"formula": "Zr3Ni2IrAl3", "space_group": "P-62m", "property": "Bader charges", "method": {"name": "r²SCAN, with Bader's analysis of the density", "program": "our DFT code", "known_error": "In our tests on over 100 crystals, our DFT code's and VASP's mean charges of an element differed by 0.01 e in the median, and by about 0.3 e at most, in perchlorates, where our DFT code's match a calculation with all the electrons."}, "notes": ["A Bader charge is not an oxidation state: in a salt it's usually smaller, and in an alloy it also counts how the atoms share the space.", "Our own script averages the atoms' charges, and gives any maximum of the density on a bond between two like atoms of a non-metal or metalloid to those atoms.", "Electrons between the atoms, as in an electride, count as an atom's unless the density has a maximum there.", "The values leave out spin–orbit coupling."], "structure": {"cell": {"a": 6.817, "c": 3.686}, "sites": [["Zr", "3f", 0.4138, 0, 0], ["Ni", "2d", "1/3", "2/3", 0.5], ["Ir", "1a", 0, 0, 0], ["Al", "3g", 0.7446, 0, 0.5]], "relaxed_in": "r²SCAN", "starting_structure": "a calculated one from the Open Quantum Materials Database"}, "values": {"mean_charges_e": {"Zr": 1.54, "Ni": -2.3, "Ir": -3.94, "Al": 1.31}, "mean_basin_volumes_Å3": {"Zr": 14.4, "Ni": 22.5, "Ir": 32.1, "Al": 9.3}}, "ground_state": {"method": "r²SCAN", "program": "our DFT code", "energy_above_hull_meV_per_atom": 46, "magnetic_order": "none"}, "run_times": {"this_property": ["Our DFT code, r²SCAN single point with Bader charges (9 atoms, 896 k-points): 43 s on 4 vCPUs (AMD EPYC)."]}}